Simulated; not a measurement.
{"formula": "Ba4TiN4", "space_group": "P-1", "property": "elastic stiffness", "method": {"name": "r²SCAN, from the stresses under strains of about 1% with the atoms relaxed, at 0 K", "program": "dft", "known_error": "In our tests of r²SCAN on semiconductors and insulators without moments, the bulk modulus was typically 6% from the measured one (167 crystals), and the shear modulus 4%, mostly too high (57)."}, "notes": ["The constants are the independent ones, in Voigt's notation, with x along a and y in the plane of a and b.", "The first three moduli are a polycrystal's, as Hill's means of Reuss's and Voigt's bounds, and they give the sound speeds and the Debye temperature. The hydrostatic bulk modulus is a single crystal's, in the limit of zero pressure. The minimum conductivity is Cahill's estimate of what vibrations alone would carry in the same solid fully disordered, at high temperature, and isn't the crystal's.", "An elastically stable crystal can still have unstable vibrations.", "The remaining notes are on the crystal's structure and ground state.", "The gap in r²SCAN is typically 20 to 30% too narrow, by our tests."], "caution": "Some of these results are doubtful; see the notes after them.", "structure": {"cell": {"a": 6.716, "b": 6.79, "c": 9.646, "alpha": 72.2, "beta": 79.42, "gamma": 66}, "sites": [["Ba", "2i", 0.2114, 0.005, 0.0617], ["Ba", "2i", 0.2471, 0.7304, 0.4604], ["Ba", "2i", 0.2697, 0.0766, 0.6542], ["Ba", "2i", 0.2914, 0.5245, 0.8797], ["Ti", "2i", 0.2312, 0.3381, 0.2562], ["N", "2i", 0.035, 0.1746, 0.3177], ["N", "2i", 0.0755, 0.6388, 0.1373], ["N", "2i", 0.4004, 0.3141, 0.4113], ["N", "2i", 0.4591, 0.1807, 0.1267]], "relaxed_in": "r²SCAN", "starting_structure": "a calculated one from the Materials Project"}, "values": {"bulk_modulus_GPa": 57.1, "shear_modulus_GPa": 17.7, "young_modulus_GPa": 48.1, "poisson_ratio": 0.36, "elastically_stable": true, "elastic_constants_GPa": {"C11": 98.4, "C12": 39.1, "C13": 48.8, "C22": 85.7, "C23": 49.8, "C33": 96.4, "C44": 20.3, "C55": 22.0, "C66": 20.7, "C14": -6.0, "C15": 15.2, "C16": -9.7, "C24": 5.5, "C25": 17.8, "C26": 7.7, "C34": -13.7, "C35": -3.1, "C36": 9.2, "C45": -1.1, "C46": 0.3, "C56": -1.2}, "density_g_per_cm3": 5.68, "hydrostatic_bulk_modulus_GPa": 52.4, "bulk_modulus_bounds_GPa": [52.4, 61.8], "shear_modulus_bounds_GPa": [13.3, 22.1], "universal_anisotropy_index": 3.5, "bulk_over_shear_modulus": 3.23, "young_moduli_along_x_y_z_GPa": [50.8, 31.8, 30.2], "linear_compressibilities_along_x_y_z_per_TPa": [7.6, 11.5, 0.06], "longitudinal_sound_speed_km_per_s": 3.77, "transverse_sound_speed_km_per_s": 1.76, "mean_sound_speed_km_per_s": 1.99, "debye_temperature_K": 214, "minimum_lattice_thermal_conductivity_W_per_m_K": 0.53}, "ground_state": {"method": "r²SCAN", "program": "dft", "energy_above_hull_meV_per_atom": 44, "magnetic_order": "none"}, "notes_on_the_results": {"notes": ["The crystal is so anisotropic that its polycrystal's shear modulus, and what follows from that, is only a rough guide."]}, "run_times": {"this_property": ["r²SCAN relaxation in a fixed cell for the elastic constants, 13 runs (18 atoms, 60 k-points): from 17 s (3 steps) to 32 s (5 steps) on 16 vCPUs (AMD EPYC), summing to 5.9 min."]}}